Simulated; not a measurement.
{"formula": "Li2Ca2BiSb", "space_group": "P-6m2", "property": "band gap", "method": {"name": "HSE06, without phonons or spin–orbit coupling, but for the values that name the coupling", "program": "dft", "known_error": "In our tests on 56 compounds of Tl, Pb or Bi, HSE06 without spin–orbit coupling missed the measured gap by 0.5 eV on average, and was usually too wide."}, "notes": ["The change that spin–orbit coupling makes to the gap is from HSE06 made self-consistent with it.", "The gap with the coupling is the one to compare with measurement.", "In our tests on 16 gaps under 4 eV, HSE06 with the coupling was 0.2 eV narrower than measured on average, and it can be 1 eV narrower in an ionic crystal."], "values": {"band_gap_eV": 0.79, "gap_type": "indirect", "valence_top_at": "Γ", "conduction_bottom_at": "M", "least_direct_gap_eV": 1.55, "least_direct_gap_at": "Γ", "band_gap_with_spin_orbit_eV": 0.45, "least_direct_gap_with_spin_orbit_eV": 1.21}, "structure": {"cell": {"a": 4.721, "c": 7.791}, "sites": [["Li", "1a", 0, 0, 0], ["Li", "1d", "1/3", "2/3", 0.5], ["Ca", "2i", "2/3", "1/3", 0.2471], ["Bi", "1b", 0, 0, 0.5], ["Sb", "1c", "1/3", "2/3", 0]], "relaxed_in": "r²SCAN+rVV10", "starting_structure": "a calculated one from the Open Quantum Materials Database"}, "ground_state": {"method": "r²SCAN+rVV10", "program": "dft", "energy_above_hull_meV_per_atom": 30, "band_gap_eV": 0.59, "band_gap_with_spin_orbit_eV": 0.28, "magnetic_order": "none"}, "run_times": {"this_property": ["HSE06 single point, 2 runs (6 atoms): 7 s (48 k-points) and 13 s (144 k-points) on 16 vCPUs (Intel Xeon).", "HSE06+SOC single point (6 atoms, 48 k-points): 53 s on 16 vCPUs (Intel Xeon).", "Together these used 19 vCPU-minutes."]}}